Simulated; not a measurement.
{"formula": "C6H5O3N", "space_group": "P2_1", "property": "electric field gradients and quadrupole couplings", "method": {"name": "r²SCAN+rVV10", "program": "dft", "known_error": "In our tests on 74 crystals, 83 quadrupole couplings of various elements lay typically 10% from the measured ones, and within 25% four times in five, though small ones can be far off."}, "notes": ["The gradients are for atoms at rest. Vzz is the tensor's principal value of largest size. A coupling is the size of eQVzz/h, for the isotope's tabulated quadrupole moment Q (Stone, IAEA, INDC(NDS)-0833, 2021). A site's number counts its element's sites in the structure's order.", "Our tests had no ²H, and no ¹⁴N in a molecule. Where water or a CH₃, NH₃ or NH₄ group turns, a measured coupling is an average, and can be far smaller.", "The remaining notes are on the crystal's structure and ground state.", "In a crystal of molecules, the gap in r²SCAN+rVV10 was typically 35 to 45% narrower than by G₀W₀ in our tests."], "caution": "Some of these results are doubtful; see the notes after them.", "values": {"sites": {"C1": {"Vzz_1e21_V_per_m2": 3.12, "asymmetry": 0.16}, "C2": {"Vzz_1e21_V_per_m2": -2.22, "asymmetry": 0.16}, "C3": {"Vzz_1e21_V_per_m2": -3.07, "asymmetry": 0.5}, "C4": {"Vzz_1e21_V_per_m2": -3.33, "asymmetry": 0.71}, "C5": {"Vzz_1e21_V_per_m2": 3.37, "asymmetry": 0.19}, "C6": {"Vzz_1e21_V_per_m2": 3.26, "asymmetry": 0.14}, "H1": {"Vzz_1e21_V_per_m2": 1.69, "asymmetry": 0.3, "isotope": "2H", "quadrupole_coupling_size_MHz": 0.117, "highest_NQR_line_MHz": 0.096}, "H2": {"Vzz_1e21_V_per_m2": 2.38, "asymmetry": 0.11, "isotope": "2H", "quadrupole_coupling_size_MHz": 0.165, "highest_NQR_line_MHz": 0.128}, "H3": {"Vzz_1e21_V_per_m2": 2.92, "asymmetry": 0.03, "isotope": "2H", "quadrupole_coupling_size_MHz": 0.202, "highest_NQR_line_MHz": 0.153}, "H4": {"Vzz_1e21_V_per_m2": 2.85, "asymmetry": 0.08, "isotope": "2H", "quadrupole_coupling_size_MHz": 0.197, "highest_NQR_line_MHz": 0.151}, "H5": {"Vzz_1e21_V_per_m2": 2.83, "asymmetry": 0.04, "isotope": "2H", "quadrupole_coupling_size_MHz": 0.195, "highest_NQR_line_MHz": 0.148}, "O1": {"Vzz_1e21_V_per_m2": -12.4, "asymmetry": 0.48, "isotope": "17O", "quadrupole_coupling_size_MHz": 7.65, "highest_NQR_line_MHz": 2.21}, "O2": {"Vzz_1e21_V_per_m2": -11.4, "asymmetry": 0.73, "isotope": "17O", "quadrupole_coupling_size_MHz": 7.08, "highest_NQR_line_MHz": 1.96}, "O3": {"Vzz_1e21_V_per_m2": 13.4, "asymmetry": 0.42, "isotope": "17O", "quadrupole_coupling_size_MHz": 8.32, "highest_NQR_line_MHz": 2.42}, "N": {"Vzz_1e21_V_per_m2": 1.97, "asymmetry": 0.82, "Vzz_axis": "at 83° to the line to its nearest atom, an H", "isotope": "14N", "quadrupole_coupling_size_MHz": 0.971, "highest_NQR_line_MHz": 0.927}}}, "structure": {"cell": {"a": 3.641, "b": 6.818, "c": 11.091, "beta": 96.51}, "sites": [["C", "2a", -0.0051, 0, 0.149], ["C", "2a", 0.1834, 0.3346, 0.7902], ["C", "2a", 0.2548, 0.3454, 0.6688], ["C", "2a", 0.4157, 0.0113, 0.8063], ["C", "2a", 0.4137, 0.1827, 0.6175], ["C", "2a", 0.4925, 0.0166, 0.6865], ["H", "2a", 0.0508, 0.5947, 0.6655], ["H", "2a", 0.1921, 0.1532, 0.9405], ["H", "2a", 0.3831, 0.3892, 0.3501], ["H", "2a", 0.4705, 0.8864, 0.8652], ["H", "2a", 0.4737, 0.1877, 0.5241], ["O", "2a", 0.0454, 0.9789, 0.0407], ["O", "2a", 0.0841, 0.1463, 0.2169], ["O", "2a", 0.1675, 0.5059, 0.6041], ["N", "2a", 0.2668, 0.1687, 0.8528]], "relaxed_in": "r²SCAN+rVV10", "starting_structure": "a measured one from the Crystallography Open Database"}, "ground_state": {"method": "r²SCAN+rVV10", "program": "dft", "energy_above_hull_meV_per_atom": 210, "magnetic_order": "none"}, "notes_on_the_results": {"notes": ["By Löwdin's projections, N's p orbital along the axis of Vzz holds 1.19 electrons, and the two across it 1.35 each on average. These counts move charge from anions to cations, so they compare only between sites with like neighbours, and to about 0.03 electron. In our tests an imbalance of under 0.2 electron followed the gradient poorly.", "Where the asymmetry is near 1, Vzz's sign and axis say little.", "The remaining notes are on the crystal's structure and ground state.", "Its volume ends 5% smaller than in the measured structure from which it began. The calculation leaves out thermal and zero-point expansion.", "Another structure of this formula, in space group P-1, made of separate C₆H₅O₃N molecules whose atoms are bonded differently, lies 35 meV per atom below the crystal."]}, "run_times": {"this_property": ["r²SCAN+rVV10 single point with electric field gradients (30 atoms, 150 k-points): 6 s on 16 vCPUs (AMD EPYC).", "r²SCAN+rVV10 single point (30 atoms, 150 k-points): 19 s on 16 vCPUs (AMD EPYC).", "Together these used 6.7 vCPU-minutes."]}}